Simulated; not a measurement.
{"formula": "MnAu6Ga", "space_group": "C2/m", "property": "Mössbauer parameters", "of": {"nucleus": "197Au"}, "method": {"name": "r²SCAN", "program": "dft", "known_error": "Those of linear gold(I) were 11 to 38% too small, and those of square-planar gold(III) up to 1.9 mm/s off, most of all where the measured one is near zero. These runs use the DFT code's usual PAW data, as the ground state did."}, "notes": ["The hyperfine field rests on the calculated magnetic order, leaves out its orbital and dipolar parts, which can be as large, and isn't given as a value. It has hardly been tested at this nucleus, and may be several times off.", "Spin–orbit coupling is left out, which can move the gradients at and beside Au. In our tests it moved some heavy elements' by next to nothing, and Bi's in Bi₂Se₃ by over half.", "The gradients are those of the magnetic state, whose order, uneven filling of the orbitals or slight distortion can give a site a gradient or an asymmetry that the structure's symmetry forbids.", "The remaining notes are on the crystal's structure and ground state.", "r²SCAN can give a metal moments that are too large, or that the real one lacks, and can choose the wrong order."], "caution": "The crystal's structure or ground state is in some doubt; see the notes after the results.", "values": {"sites": {"Au1": {"isomer_shift_mm_per_s": null, "quadrupole_splitting_mm_per_s": 0.68, "Vzz_1e21_V_per_m2": 6.32, "asymmetry": 0.26, "Vzz_axis": "towards a neighbouring Mn", "contact_hyperfine_field_T": null}, "Au2": {"isomer_shift_mm_per_s": null, "quadrupole_splitting_mm_per_s": 0.6, "Vzz_1e21_V_per_m2": 5.27, "asymmetry": 0.72, "Vzz_axis": "at 86° to its shortest bond (to Au)", "contact_hyperfine_field_T": null}, "Au3": {"isomer_shift_mm_per_s": null, "quadrupole_splitting_mm_per_s": -1.19, "Vzz_1e21_V_per_m2": -10.5, "asymmetry": 0.66, "Vzz_axis": "at 90° to its shortest bond (to Ga)", "contact_hyperfine_field_T": null}}}, "structure": {"cell": {"a": 9.289, "b": 4.125, "c": 7.735, "beta": 112.06}, "sites": [["Mn", "2a", 0, 0, 0], ["Au", "4i", 0.2165, 0, 0.3637], ["Au", "4i", 0.2625, 0, 0.8805], ["Au", "4i", 0.4832, 0, 0.2626], ["Ga", "2c", 0, 0, 0.5]], "relaxed_in": "r²SCAN", "starting_structure": "a calculated one from the Alexandria database"}, "ground_state": {"method": "r²SCAN", "program": "dft", "energy_above_hull_meV_per_atom": 36, "magnetic_order": "ferromagnetic", "kind_of_order_is_decided_in_this_method": false}, "notes_on_the_results": {"notes": ["The parameters are for atoms at rest. Velocities are for the γ ray of 77.3 keV. The splitting has the sign of eQVzz, for the ground level's tabulated quadrupole moment Q of +547 mb (Stone, IAEA, INDC(NDS)-0833, 2021). A site's number counts its element's sites in the structure's order.", "At Au1 the isomer shift comes out as +0.74 mm/s.", "At Au1 the calculation gives a contact hyperfine field of −32.6 T, counted as positive along the crystal's net spin moment.", "At Au2 the isomer shift comes out as +0.56 mm/s.", "At Au2 the calculation gives a contact hyperfine field of −75.4 T, counted as positive along the crystal's net spin moment.", "At Au3 the isomer shift comes out as +0.72 mm/s.", "At Au3 the calculation gives a contact hyperfine field of −28.3 T, counted as positive along the crystal's net spin moment.", "By Löwdin's projections in the DFT code, Au1's d orbitals hold 9.70 electrons, and dxy + dx²−y² − (dxz + dyz)/2 − dz² is −0.02, with z along the axis of Vzz; Au2's d orbitals hold 9.73 electrons, and dxy + dx²−y² − (dxz + dyz)/2 − dz² is −0.01, with z along the axis of Vzz; Au3's d orbitals hold 9.72 electrons, and dxy + dx²−y² − (dxz + dyz)/2 − dz² is −0.03, with z along the axis of Vzz. These counts move charge from anions to cations, so they compare only between sites with like neighbours, and to about 0.03 electron. A positive imbalance makes Vzz more positive, but uneven p orbitals, which aren't counted, often outweigh it.", "The isomer shift is against a source in Pt, from the density at the nucleus by a straight line that is fitted to the measured shifts of 12 sites. It misses those by nearly a fifth of their range, so the shift isn't given as a value.", "The remaining notes are on the crystal's structure and ground state.", "The magnetic order is undecided, since the lowest states are too close to rank with confidence."]}, "run_times": {"this_property": ["r²SCAN single point with electric field gradients (8 atoms, 3,200 k-points, spin-polarised): 93 s on 16 vCPUs (Intel Xeon).", "r²SCAN single point with electric field gradients on a coarser k-mesh as a check (8 atoms, 1,512 k-points, spin-polarised): 1.8 min on 16 vCPUs (Intel Xeon).", "r²SCAN single point (8 atoms, 810 k-points, spin-polarised): 61 s on 16 vCPUs (AMD EPYC).", "Together these used 70 vCPU-minutes."]}}